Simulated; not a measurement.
{"material": "amorphous B₀.₈Si₀.₂O₁.₆ on SiGe", "family": "amorphous insulators on silicon, germanium and other cubic channels", "design": {"channel": "SiGe", "host": "B", "guest": "Si", "share": 0.2, "nitrogen": 0}, "what": "one cell of amorphous B₀.₈Si₀.₂O₁.₆", "formula": "B40O80Si10", "method": "Quenched from the melt with the learned potential PET-MAD, which also gave the vibrations, and relaxed with its cell in r²SCAN (our DFT code). The gap with vibrations is from one snapshot, so its difference from the gap at rest is noisy. A gap is at Γ. It passes over one filled level for every 20 anions, and up to as many empty ones that are spread over fewer than ten atoms. The optical permittivity is from r²SCAN in VASP.", "check_against_measurements": {"summary": "This method failed its check, against internal photoemission from one group on 12 channels and photoemission from seven groups on silicon. Between channels, a change in the insulator's conduction edge over the channel's valence edge was 0.68 eV off (root mean square), where 0.5 was allowed and predicting no change gives 0.70. A change of insulator was 0.69 eV off for electrons, against 0.64, and 0.87 for holes, against 0.92. Without silica, both were about twice as far off as predicting no change. Against internal photoemission, the conduction edges of insulators other than silica lay 0.5 eV too low on silicon, on average, and 0.5 eV too high on germanium. Barriers for holes were 0.7 eV too high on average, and Al₂O₃'s and HfO₂'s on silicon 0.9 to 2.3 eV too high. Nine of the alloy channels weren't compared, SiGe among them. The channel's gap, which the barrier for electrons subtracts, is unchecked, as are the density, the permittivity and the bonds.", "properties": {}}, "caveats": ["By our own rule, a cell is partly crystallised if its cations' strongest Bragg peak is over half a perfect crystal's. Glassy ones have 0.15 to 0.4 of it, and some lie between.", "The hybrid's gaps of these glasses can miss those of real films by about 2 eV either way. Silica's is 9.9 eV against a measured 8.9 (Afanas'ev and Stesmans, 2000)."], "quench_ps": 13.8, "partly_crystallised": false, "density_g_cm3": 1.716, "optical_permittivity_zz": 1.996, "gap_ev": {"r2scan": 6.476, "hse06": 7.5, "dielectric_dependent_pbe0": 10.709, "dielectric_dependent_pbe0_with_vibrations": 10.37}, "cations": {"B": {"anions_around": 2.925, "median_bond_angstrom": 1.364}, "Si": {"anions_around": 4.0, "median_bond_angstrom": 1.618}}, "largest_force_left_ev_angstrom": 0.069, "structure_from_learned_potential": {"lattice_angstrom": [[12.293, 0.0, 0.0], [0.0, 12.293, 0.0], [0.0, 0.0, 12.293]], "sites_fractional": [["O", 0.5868, 0.704, 0.6945], ["B", 0.8984, 0.796, 0.3739], ["B", 0.3895, 0.9262, 0.2513], ["O", 0.8675, 0.9245, 0.7317], ["O", 0.211, 0.0857, 0.1255], ["O", 0.2916, 0.9752, 0.2638], ["O", 0.7536, 0.3048, 0.3375], ["O", 0.0542, 0.077, 0.0115], ["B", 0.7246, 0.6199, 0.2559], ["O", 0.5992, 0.9995, 0.372], ["B", 0.2269, 0.7815, 0.5354], ["O", 0.8103, 0.5961, 0.1893], ["O", 0.9351, 0.4198, 0.6638], ["Si", 0.0741, 0.0824, 0.5785], ["O", 0.1631, 0.0035, 0.6325], ["O", 0.7488, 0.8782, 0.016], ["O", 0.6445, 0.1573, 0.2767], ["O", 0.09, 0.3678, 0.4223], ["B", 0.5166, 0.9385, 0.4098], ["O", 0.026, 0.9926, 0.8202], ["O", 0.4522, 0.6925, 0.1433], ["O", 0.3511, 0.0276, 0.635], ["Si", 0.8725, 0.5227, 0.1003], ["O", 0.8764, 0.3963, 0.1371], ["O", 0.4237, 0.4199, 0.9532], ["B", 0.0966, 0.5331, 0.1025], ["O", 0.0476, 0.0367, 0.4563], ["O", 0.5407, 0.8165, 0.9911], ["B", 0.22, 0.6209, 0.8787], ["B", 0.2261, 0.8091, 0.958], ["B", 0.6569, 0.0492, 0.2907], ["Si", 0.6517, 0.4734, 0.7426], ["O", 0.7311, 0.4857, 0.6396], ["O", 0.8356, 0.2781, 0.9861], ["B", 0.8612, 0.2964, 0.8811], ["O", 0.7988, 0.9627, 0.5526], ["B", 0.5097, 0.6262, 0.6891], ["B", 0.1183, 0.3437, 0.1232], ["O", 0.1108, 0.3532, 0.2339], ["B", 0.5497, 0.0174, 0.8197], ["O", 0.439, 0.8927, 0.3457], ["O", 0.1603, 0.8987, 0.9665], ["B", 0.9535, 0.9963, 0.7373], ["B", 0.2637, 0.9613, 0.6218], ["B", 0.1745, 0.4476, 0.8025], ["O", 0.104, 0.3857, 0.747], ["O", 0.2799, 0.8535, 0.6015], ["Si", 0.4793, 0.0141, 0.6108], ["O", 0.646, 0.24, 0.4855], ["B", 0.6619, 0.7785, 0.7248], ["O", 0.8746, 0.8907, 0.1606], ["O", 0.7365, 0.607, 0.3656], ["O", 0.9674, 0.0697, 0.6539], ["B", 0.0979, 0.7734, 0.3817], ["O", 0.4356, 0.9064, 0.1534], ["B", 0.5098, 0.4468, 0.0084], ["Si", 0.4274, 0.5201, 0.3826], ["B", 0.2042, 0.0241, 0.2163], ["B", 0.708, 0.258, 0.7497], ["B", 0.1008, 0.0715, 0.3652], ["O", 0.1577, 0.7034, 0.3196], ["B", 0.7398, 0.2863, 0.4468], ["O", 0.5924, 0.4674, 0.0597], ["O", 0.1069, 0.0116, 0.2723], ["O", 0.8145, 0.3262, 0.5191], ["O", 0.5593, 0.0584, 0.9092], ["O", 0.6792, 0.1856, 0.6709], ["O", 0.7026, 0.6749, 0.9845], ["O", 0.5388, 0.9728, 0.7233], ["B", 0.9924, 0.3876, 0.7519], ["B", 0.372, 0.6502, 0.553], ["O", 0.7279, 0.9922, 0.2272], ["O", 0.6948, 0.5492, 0.8395], ["O", 0.2878, 0.2969, 0.4719], ["O", 0.4554, 0.3989, 0.4366], ["B", 0.6165, 0.1894, 0.578], ["O", 0.4059, 0.654, 0.6577], ["O", 0.5311, 0.5198, 0.7123], ["O", 0.2713, 0.4053, 0.8408], ["O", 0.5215, 0.1321, 0.5761], ["O", 0.9942, 0.5728, 0.0913], ["O", 0.1133, 0.208, 0.5682], ["O", 0.3261, 0.8035, 0.0045], ["O", 0.1696, 0.5913, 0.1638], ["O", 0.8317, 0.1134, 0.4193], ["B", 0.8264, 0.6159, 0.4323], ["O", 0.8036, 0.2419, 0.8015], ["Si", 0.1605, 0.2627, 0.4578], ["O", 0.1253, 0.4343, 0.0578], ["B", 0.8532, 0.8888, 0.0523], ["B", 0.1257, 0.1357, 0.0724], ["O", 0.3006, 0.4705, 0.3735], ["O", 0.0021, 0.8142, 0.3427], ["B", 0.3443, 0.3801, 0.4291], ["O", 0.8674, 0.5315, 0.4901], ["O", 0.1515, 0.556, 0.8199], ["O", 0.8182, 0.5233, 0.9809], ["O", 0.642, 0.3462, 0.7733], ["O", 0.2685, 0.6798, 0.525], ["Si", 0.0455, 0.9617, 0.9472], ["B", 0.7992, 0.9025, 0.6477], ["B", 0.7235, 0.2339, 0.2571], ["O", 0.948, 0.358, 0.8499], ["B", 0.0931, 0.4184, 0.3232], ["O", 0.4408, 0.6147, 0.4723], ["B", 0.3356, 0.4691, 0.9034], ["B", 0.8275, 0.3054, 0.0932], ["B", 0.8205, 0.0403, 0.4871], ["O", 0.7692, 0.2364, 0.1562], ["O", 0.9394, 0.8937, 0.9825], ["O", 0.6736, 0.8165, 0.8271], ["Si", 0.4391, 0.8035, 0.0719], ["B", 0.8042, 0.9147, 0.2428], ["O", 0.7276, 0.8193, 0.6451], ["O", 0.5066, 0.9236, 0.5205], ["B", 0.5239, 0.6379, 0.2085], ["O", 0.187, 0.724, 0.8973], ["Si", 0.8383, 0.4399, 0.5779], ["O", 0.4841, 0.5541, 0.2718], ["O", 0.1371, 0.8126, 0.4782], ["O", 0.8797, 0.712, 0.4442], ["B", 0.1343, 0.6084, 0.2689], ["Si", 0.6655, 0.7973, 0.9564], ["O", 0.1579, 0.1678, 0.3657], ["O", 0.0752, 0.5286, 0.3209], ["O", 0.8137, 0.8594, 0.3392], ["B", 0.7357, 0.5812, 0.9367], ["O", 0.6314, 0.6634, 0.212], ["O", 0.1156, 0.2458, 0.0727], ["O", 0.3156, 0.5772, 0.92]]}, "structure_after_r2scan": {"lattice_angstrom": [[12.181, 0.044, -0.089], [0.044, 12.765, 0.085], [-0.089, 0.085, 12.404]], "sites_fractional": [["O", 0.622, 0.6904, 0.7119], ["B", 0.9294, 0.7812, 0.3576], ["B", 0.391, 0.9553, 0.2333], ["O", 0.8696, 0.9202, 0.7313], ["O", 0.1705, 0.1097, 0.1049], ["O", 0.3101, 0.0042, 0.1756], ["O", 0.7807, 0.3076, 0.3419], ["O", 0.0134, 0.0597, 0.0026], ["B", 0.7229, 0.6215, 0.2851], ["O", 0.6169, 0.9763, 0.3071], ["B", 0.2838, 0.7867, 0.4816], ["O", 0.8075, 0.594, 0.2203], ["O", 0.9293, 0.4343, 0.6875], ["Si", 0.0926, 0.0489, 0.5588], ["O", 0.1856, 0.9672, 0.6019], ["O", 0.7438, 0.8282, 0.015], ["O", 0.6956, 0.1438, 0.3083], ["O", 0.0895, 0.3283, 0.4198], ["B", 0.5294, 0.9874, 0.373], ["O", 0.0384, 0.9712, 0.8148], ["O", 0.4567, 0.6758, 0.1409], ["O", 0.3585, 0.0423, 0.5831], ["Si", 0.8502, 0.5356, 0.1139], ["O", 0.8377, 0.4112, 0.1312], ["O", 0.4298, 0.4407, 0.9629], ["B", 0.0733, 0.506, 0.1127], ["O", 0.0629, 0.0159, 0.4347], ["O", 0.5249, 0.8255, 0.0053], ["B", 0.2051, 0.625, 0.9156], ["B", 0.2132, 0.809, 0.9864], ["B", 0.7014, 0.0413, 0.2819], ["Si", 0.6321, 0.4622, 0.7615], ["O", 0.7171, 0.4753, 0.665], ["O", 0.7809, 0.2994, 0.9875], ["B", 0.8256, 0.3187, 0.8905], ["O", 0.7809, 0.99, 0.5703], ["B", 0.5303, 0.6334, 0.6941], ["B", 0.0579, 0.32, 0.1234], ["O", 0.0574, 0.3183, 0.2339], ["B", 0.5751, 0.0513, 0.7816], ["O", 0.4245, 0.9926, 0.3316], ["O", 0.1479, 0.897, 0.9882], ["B", 0.9675, 0.9733, 0.73], ["B", 0.2924, 0.9572, 0.5739], ["B", 0.1572, 0.4563, 0.8467], ["O", 0.0858, 0.3961, 0.7936], ["O", 0.3335, 0.8639, 0.5397], ["Si", 0.489, 0.0571, 0.5758], ["O", 0.6593, 0.2771, 0.4846], ["B", 0.6585, 0.7893, 0.7306], ["O", 0.8825, 0.8652, 0.1423], ["O", 0.7408, 0.622, 0.3942], ["O", 0.9901, 0.0288, 0.6373], ["B", 0.1274, 0.7456, 0.3572], ["O", 0.4411, 0.8683, 0.1953], ["B", 0.5104, 0.4602, 0.0288], ["Si", 0.4323, 0.4961, 0.3875], ["B", 0.2048, 0.0375, 0.1791], ["B", 0.6873, 0.2669, 0.7492], ["B", 0.1215, 0.0528, 0.3486], ["O", 0.1605, 0.6484, 0.3304], ["B", 0.7584, 0.3143, 0.4499], ["O", 0.5892, 0.4736, 0.0892], ["O", 0.1333, 0.9984, 0.2561], ["O", 0.8249, 0.3742, 0.5123], ["O", 0.6065, 0.0883, 0.8666], ["O", 0.6791, 0.204, 0.6615], ["O", 0.6325, 0.6631, 0.9392], ["O", 0.5418, 0.0113, 0.6904], ["B", 0.9731, 0.4043, 0.784], ["B", 0.4158, 0.6457, 0.5359], ["O", 0.7896, 0.0013, 0.2294], ["O", 0.6872, 0.4974, 0.8743], ["O", 0.2952, 0.2757, 0.463], ["O", 0.4607, 0.3709, 0.4122], ["B", 0.6185, 0.2237, 0.5685], ["O", 0.4439, 0.6773, 0.6366], ["O", 0.5236, 0.5325, 0.7316], ["O", 0.2619, 0.4201, 0.8721], ["O", 0.5168, 0.1787, 0.5597], ["O", 0.9795, 0.5633, 0.1055], ["O", 0.1324, 0.1699, 0.5582], ["O", 0.3127, 0.8045, 0.0369], ["O", 0.1594, 0.5461, 0.172], ["O", 0.8644, 0.1519, 0.4887], ["B", 0.8347, 0.6332, 0.4567], ["O", 0.7845, 0.2666, 0.8027], ["Si", 0.171, 0.2324, 0.4507], ["O", 0.0818, 0.4091, 0.0661], ["B", 0.849, 0.8576, 0.0378], ["B", 0.0701, 0.1329, 0.0599], ["O", 0.3015, 0.4583, 0.3955], ["O", 0.0319, 0.7896, 0.3177], ["B", 0.3478, 0.3603, 0.4251], ["O", 0.8551, 0.5738, 0.5462], ["O", 0.1294, 0.558, 0.8729], ["O", 0.7938, 0.5815, 0.006], ["O", 0.6042, 0.3385, 0.7696], ["O", 0.3314, 0.6902, 0.4782], ["Si", 0.0319, 0.9478, 0.9444], ["B", 0.7899, 0.9169, 0.6534], ["B", 0.7464, 0.2329, 0.2718], ["O", 0.9149, 0.3809, 0.875], ["B", 0.0699, 0.3792, 0.3239], ["O", 0.4723, 0.5661, 0.4887], ["B", 0.3324, 0.4844, 0.9241], ["B", 0.7927, 0.3206, 0.0942], ["B", 0.832, 0.0729, 0.5348], ["O", 0.7585, 0.2441, 0.1632], ["O", 0.9248, 0.875, 0.9598], ["O", 0.6417, 0.8369, 0.8268], ["Si", 0.433, 0.7924, 0.0922], ["B", 0.8382, 0.9052, 0.2329], ["O", 0.715, 0.8393, 0.6514], ["O", 0.5458, 0.9915, 0.4819], ["B", 0.5188, 0.6243, 0.2183], ["O", 0.1723, 0.725, 0.9313], ["Si", 0.8313, 0.4624, 0.6028], ["O", 0.4681, 0.5455, 0.2753], ["O", 0.1912, 0.8079, 0.4222], ["O", 0.912, 0.7067, 0.4352], ["B", 0.1288, 0.5613, 0.2776], ["Si", 0.6374, 0.7894, 0.9495], ["O", 0.1758, 0.1467, 0.3548], ["O", 0.0645, 0.4868, 0.3262], ["O", 0.8472, 0.8492, 0.3275], ["B", 0.703, 0.5798, 0.9418], ["O", 0.6239, 0.6523, 0.2407], ["O", 0.0296, 0.2324, 0.0669], ["O", 0.3099, 0.5881, 0.9406]]}, "run_times": ["r²SCAN and HSE06 on the channel's crystal in our DFT code (8 atoms): 40 s on 16 vCPUs (AMD EPYC).", "melt, quench and vibrations of the glass with PET-MAD, 6 runs (130 atoms): 3,027 to 3,882 s each on 4 vCPUs (AMD EPYC).", "r²SCAN relaxation of the glass in our DFT code, 6 runs (130 atoms): 197 to 810 s each on 16 vCPUs (AMD EPYC, Intel Xeon).", "levels of the glass in our DFT code, once with HSE06 and twice with dielectric-dependent PBE0, 6 runs (130 atoms): 247 to 446 s each on 16 vCPUs (AMD EPYC).", "melt and quench of the insulator on the channel with PET-MAD, 10 runs (247 atoms): 593 to 1,406 s each on 16 vCPUs (AMD EPYC, Intel Xeon).", "r²SCAN relaxation of the stack in our DFT code, 10 runs (247 atoms): 156 to 352 s each on 16 vCPUs (AMD EPYC, Intel Xeon)."]}